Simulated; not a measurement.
{"formula": "HfMn12", "space_group": "C2", "property": "magnetic ground state among collinear orders", "method": {"name": "r²SCAN", "program": "dft", "known_error": "On metals of V to Ni other than oxides and halides in our tests, it told rightly whether a magnet has a net moment or is an antiferromagnet in 82 of 96, made strong magnets' net moments 14% too large on average, and gave moments to 13 of 22 that have no magnetic order. Its competing phases and elements may have used any of our builds. Put on one zero, their energies agreed within 0.13 meV per atom in nine of ten, but about one magnetic run in fifty ended in another state."}, "notes": ["The moments are spins alone, and a site's is that within a sphere whose radius is about 0.4 of its atom's shortest bond.", "A label such as Mn5 counts that element's sites, in the structure's order.", "The values with spin–orbit coupling rest on a further run, with no atom moved and the spins started along c. All the others leave it out.", "Plain r²SCAN's moments in the antiferromagnetic metals that we tested were about right where the measured ones are large, but 1 to 2 μB too high where those are about 2 μB or less. Plain r²SCAN also gives moments, small or large, to many metals that have no magnetic order.", "r²SCAN's large moments on Mn made several metals' volumes over 5% too large in our tests."], "caution": "Some of these results are doubtful; see the notes after them.", "values": {"magnetic_order": "antiferromagnetic", "kind_of_order_is_decided_in_this_method": false, "net_moment_μB_per_formula_unit": 0.0, "site_moments_μB": {"Mn5": [3.13, -3.13], "Mn6": [3.23, -3.23], "Mn2": [3.68, -3.68], "Mn3": [3.66, -3.66], "Mn1": [3.42, -3.42], "Mn4": [3.35, -3.35]}, "with_spin_orbit": {"sizes_of_spin_moments_μB": {"Mn": {"from": 3.12, "to": 3.67}}}, "without_it_on_the_same_k_points": {"sizes_of_spin_moments_μB": {"Mn": {"from": 3.13, "to": 3.68}}}, "list_of_orders": [{"order": "spins opposed in none of the Mn–Mn pairs at 2.47 Å, all at 2.51 Å and 2/5 at 2.66 Å", "energy_meV_per_magnetic_atom": -350}, {"order": "the ground state's order (spins opposed in all of the Mn–Mn pairs at 2.47 Å, 5/9 at 2.51 Å and half at 2.66 Å)", "energy_meV_per_magnetic_atom": -314}, {"order": "spins opposed in none of the Mn–Mn pairs at 2.47 Å, 8/9 at 2.51 Å and 4/5 at 2.66 Å", "energy_meV_per_magnetic_atom": -307}, {"order": "spins opposed in none of the Mn–Mn pairs at 2.47 Å, 8/9 at 2.51 Å and none at 2.66 Å", "energy_meV_per_magnetic_atom": -288}, {"order": "parallel spins on Mn with Hf opposed", "energy_meV_per_magnetic_atom": 0}]}, "structure": {"cell": {"a": 12.37, "b": 4.912, "c": 8.822, "beta": 134.24}, "sites": [["Hf", "2a", 0, 0, 0], ["Mn", "4c", 0.001, 0.5056, 0.2055], ["Mn", "4c", 0.0023, 0.0097, 0.3563], ["Mn", "4c", 0.1439, 0.5364, 0.6447], ["Mn", "4c", 0.216, 0.5423, 0.2176], ["Mn", "4c", 0.2436, 0.8243, 0.9982], ["Mn", "4c", 0.2455, 0.7807, 0.4955]], "relaxed_in": "r²SCAN", "starting_structure": "a calculated one from the Alexandria database"}, "ground_state": {"method": "r²SCAN", "program": "dft", "energy_above_hull_meV_per_atom": 70}, "notes_on_the_results": {"notes": ["By their coarse meshes of k-points, the list's energies can be several meV off.", "The crystal's relaxation began in space group I4/mmm with 13 atoms in the primitive cell, and didn't keep that symmetry.", "The magnetic order is undecided, since the lowest states are too close to rank with confidence. One of them has a net moment of 2.8 μB per formula unit, and the values are for another. Spins are opposed in all of the Mn6–Mn6 pairs at 2.46 Å and in all of the Mn5–Mn5 pairs at 2.46 Å.", "This is the lowest state found from 76 collinear starts. The list's distances and energies, per Mn, are from rougher runs with fewer k-points, on one structure from earlier in the search, far from the final one. With the two compared states relaxed and with the full k-points, this state lies 276 meV per Mn below the state whose large Mn spins are parallel. The order that is lowest in the list ends 0.6 meV per Mn above this one. The list leaves out further states, from −288 up.", "By our own fit to the orders' energies, the couplings compete. So a non-collinear order, which this search leaves out, may be lower."]}}